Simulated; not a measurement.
{"formula": "ZnCoGeO4", "space_group": "Cmcm", "property": "electric field gradients and quadrupole couplings", "method": {"name": "r²SCAN+U (U = 2.3 eV on Co)", "program": "dft", "known_error": "In our tests on 74 crystals, none a known magnet or with a U, 83 quadrupole couplings lay typically 10% from the measured ones, but small ones can be far off, and in four salts with nearly degenerate d orbitals Fe's Mössbauer splittings were mostly 1.6 to 3 times too large."}, "notes": ["The gradients are for atoms at rest. Vzz is the tensor's principal value of largest size. A coupling is the size of eQVzz/h, for the isotope's tabulated quadrupole moment Q (Stone, IAEA, INDC(NDS)-0833, 2021). A site's number counts its element's sites in the structure's order.", "The gradients are those of the magnetic state, whose order, uneven filling of the orbitals or slight distortion can give a site a gradient or an asymmetry that the structure's symmetry forbids. Where it makes a site's atoms differ, the largest is given. An NQR line leaves out the hyperfine field of that order, which would split it.", "The remaining notes are on the crystal's structure and ground state.", "In our tests on oxides, the gap in r²SCAN with a U missed measured ones by 0.5 eV on average, and was about as often too wide as too narrow.", "r²SCAN+U can choose the wrong magnetic order, or give one to a crystal that really has none."], "caution": "Some of these results are doubtful; see the notes after them.", "values": {"sites": {"Zn": {"Vzz_1e21_V_per_m2": 7.11, "asymmetry": 0.9, "isotope": "67Zn", "quadrupole_coupling_size_MHz": 21.0, "highest_NQR_line_MHz": 5.63}, "Co": {"Vzz_1e21_V_per_m2": 9.27, "asymmetry": 0.44, "Vzz_axis": "at 53° to its shortest bond (to O)", "isotope": "59Co", "quadrupole_coupling_size_MHz": 94.1, "highest_NQR_line_MHz": 19.8}, "Ge": {"Vzz_1e21_V_per_m2": 4.19, "asymmetry": 0.03, "isotope": "73Ge", "quadrupole_coupling_size_MHz": 19.9, "highest_NQR_line_MHz": 3.31}, "O1": {"Vzz_1e21_V_per_m2": -9.73, "asymmetry": 0.9, "isotope": "17O", "quadrupole_coupling_size_MHz": 6.02, "highest_NQR_line_MHz": 1.62}, "O2": {"Vzz_1e21_V_per_m2": 7.54, "asymmetry": 0.43, "isotope": "17O", "quadrupole_coupling_size_MHz": 4.67, "highest_NQR_line_MHz": 1.35}}}, "structure": {"cell": {"a": 5.676, "b": 8.795, "c": 6.194}, "sites": [["Zn", "4c", 0, 0.337, 0.25], ["Co", "4a", 0, 0, 0], ["Ge", "4c", 0, 0.6507, 0.25], ["O", "8f", 0, 0.2338, 0.5213], ["O", "8g", 0.2361, 0.5158, 0.25]], "relaxed_in": "r²SCAN+U (U = 2.3 eV on Co)", "starting_structure": "a calculated one from the Alexandria database"}, "ground_state": {"method": "r²SCAN+U", "program": "dft", "energy_above_hull_meV_per_atom": 66, "magnetic_order": "antiferromagnetic"}, "notes_on_the_results": {"notes": ["By Löwdin's projections, Co's d orbitals hold 7.22 electrons, and dxy + dx²−y² − (dxz + dyz)/2 − dz² is +0.37, with z along the axis of Vzz. These counts move charge from anions to cations, so they compare only between sites with like neighbours, and to about 0.03 electron. A positive imbalance makes Vzz more positive, but uneven p orbitals, which aren't counted, often outweigh it.", "Where the asymmetry is near 1, Vzz's sign and axis say little.", "The remaining notes are on the crystal's structure and ground state.", "The crystal lies 66 meV per atom above another structure of this formula, one from OQMD in space group P4_122.", "The electrons with a U may settle in several states, and this is the lowest that a search found in this cell."]}, "run_times": {"this_property": ["r²SCAN+U single point with electric field gradients (28 atoms, 126 k-points, spin-polarised): 32 s on 16 vCPUs (Intel Xeon).", "r²SCAN+U single point (28 atoms, 126 k-points, spin-polarised): 80 s on 16 vCPUs (Intel Xeon).", "Together these used 30 vCPU-minutes."]}}